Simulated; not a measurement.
{"formula": "CsPu2F8", "space_group": "C2/m", "property": "magnetic ordering temperature, exchange couplings and magnons", "method": {"name": "r²SCAN linear response, with a classical Monte Carlo", "program": "The DFT code and UppASD 6.0.2", "known_error": "Our tests had too few crystals with such spins to give its error, but a weak ferromagnet's temperature can be over ten times too high."}, "notes": ["These values belong to the calculated collinear order, which may well not be the real one, and another order would have others.", "The spins are turned slightly, with all the electrons free to relax, and the energy is mapped on E = −Σ J e·e over pairs of unit vectors, so a positive J favours parallel spins.", "The response is on a k-mesh of 540 points, with 122 empty bands and a smearing of 0.1 eV.", "The response leaves out the U with which the crystal was relaxed.", "The Curie–Weiss temperature is much rougher than an ordering temperature, and can have the wrong sign where couplings compete.", "The remaining notes are on the crystal's structure and ground state.", "r²SCAN+U can choose the wrong magnetic order, or give one to a crystal that really has none."], "caution": "Some of these results are doubtful; see the notes after them.", "values": {"curie_temperature_K": null}, "structure": {"cell": {"a": 7.163, "b": 11.283, "c": 4.505, "beta": 96.24}, "sites": [["Cs", "2a", 0, 0, 0], ["Pu", "4h", 0, 0.3265, 0.5], ["F", "4g", 0, 0.2756, 0], ["F", "4i", 0.4052, 0, 0.2527], ["F", "8j", 0.1887, 0.1515, 0.5625]], "relaxed_in": "r²SCAN+U (U = 1 eV on Pu)", "starting_structure": "a calculated one from the Alexandria database"}, "ground_state": {"method": "r²SCAN+U", "program": "dft", "energy_above_hull_meV_per_atom": 0, "magnetic_order": "ferromagnetic", "kind_of_order_is_decided_in_this_method": false}, "notes_on_the_results": {"notes": ["Because of the f moments of Pu, none of the figures below is given as a value.", "An oxide or a halide without a gap is often a false metal, whose couplings can be far from the real crystal's.", "In this calculation it is a metal. Its spins are Pu 4.50 μB, with what they induce around them. Spin–orbit coupling is left out, and the functional describes the f moments of Pu badly, so what follows may be far from the truth.", "The chief couplings in meV, each with the first atom's number of such neighbours: Pu–Pu +7.72 (1 at 3.92 Å), +1.74 (2 at 3.98 Å), +1.36 (2 at 4.50 Å).", "All of one atom's couplings add up to: Pu +14.1 meV. The model fades them out between 7 and 14 Å, and each sum is of the faded ones, though the chief couplings are given whole.", "In the model this order is stable against every small turn, so no spiral, canting or other order lies lower.", "In a classical Monte Carlo (UppASD) it orders at 28 K, against 54 K in mean field. The Curie–Weiss temperature is +54 K.", "Magnons, by UppASD's linear spin-wave theory without anisotropy: their band is 12 meV wide, and the stiffness D of ħω = Dq² is 13 meV Å², the geometric mean of three principal values that run from 9.8 to 18. That is an exchange stiffness A of 0.26 pJ/m. The higher magnons would be broadened by the electrons' spin flips.", "The remaining notes are on the crystal's structure and ground state.", "The ground state's moments on plutonium are the spins alone, without the orbital moments that spin–orbit coupling brings. The real moments on plutonium, and their order, may be quite different, or they may vanish.", "The magnetic order is undecided, since the lowest states are too close to rank with confidence.", "The ground state's Fermi level lies about 0.1 eV above a gap of about 1.4 eV, with 1 electron between them for every 11 atoms, and less than 0.1 eV below a gap of about 0.6 eV, with 1 hole between them for every 11 atoms.", "The crystal comes out as a metal with its U, which suits insulators: a U favours moments, and an order of charges or orbitals that would open a gap can be missed."]}, "run_times": {"this_property": ["r²SCAN single point (11 atoms, 96 k-points, spin-polarised, light settings): 26 s on 4 vCPUs (AMD EPYC).", "r²SCAN single point with exchange couplings (11 atoms, 540 k-points, spin-polarised): 17 min on 16 vCPUs (AMD EPYC).", "UppASD, classical Heisenberg Monte Carlo temperature scan with the model's ground state and spin waves (2 spins and 122 couplings per cell, supercells of some thousands of spins): 16 s on 16 vCPUs (AMD EPYC).", "Together these used 4.7 vCPU-hours."]}}